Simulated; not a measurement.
{"material": "amorphous La₀.₉Ca₀.₁O₁.₄₅ on Si", "family": "amorphous insulators on silicon, germanium and other cubic channels", "design": {"channel": "Si", "host": "La", "guest": "Ca", "share": 0.1, "nitrogen": 0}, "what": "one periodic stack of amorphous La₀.₉Ca₀.₁O₁.₄₅ and Si(001), with two interfaces", "formula": "Ca4La36O74Si88", "method": "A stack is periodic, with two abrupt interfaces on Si(001), and has no native oxide, interlayer, hydrogen or fixed charge. The insulator has just enough extra anions to take the electrons of the faces' cut bonds. The insulator was melted and quenched between the faces by the learned potential PET-MAD, with every mass set to 25 u, under restraints that keep the channel whole, its back bonds free of anions, the anions apart and the film unpolarised. Then r²SCAN relaxed it for up to about eight steps at one k-point, with the channel's inner planes held, and lined up the two sides by the potentials at their atoms. The insulator's edges are medians over 6 cells of the glass alone, which PET-MAD quenched and r²SCAN relaxed. They are from PBE0 with 1/ε∞ of exact exchange, in one snapshot of PET-MAD's zero-point and 300 K vibrations. The channel's edges are HSE06's at r²SCAN's lattice, with the valence edge raised as spin–orbit coupling raises r²SCAN's. The code is our DFT code, but for the channel's lattice and spin–orbit shift and the glass's ε∞, which are VASP's.", "check_against_measurements": {"summary": "This method failed its check, against internal photoemission from one group on 12 channels and photoemission from seven groups on silicon. Between channels, a change in the insulator's conduction edge over the channel's valence edge was 0.68 eV off (root mean square), where 0.5 was allowed and predicting no change gives 0.70. A change of insulator was 0.69 eV off for electrons, against 0.64, and 0.87 for holes, against 0.92. Without silica, both were about twice as far off as predicting no change. Against internal photoemission, the conduction edges of insulators other than silica lay 0.5 eV too low on silicon, on average, and 0.5 eV too high on germanium. Barriers for holes were 0.7 eV too high on average, and Al₂O₃'s and HfO₂'s on silicon 0.9 to 2.3 eV too high. Nine of the alloy channels weren't compared, SiGe among them. The channel's gap, which the barrier for electrons subtracts, is unchecked, as are the density, the permittivity and the bonds.", "properties": {}}, "caveats": ["The potential feels no long-range field, and it sets where the ions near the interface end up, and so the interface's dipole. Melting eight pairs again in r²SCAN moved their mean barriers by up to 0.7 eV, and the standard errors leave that out.", "A stack has a gap if r²SCAN gives it over 0.3 eV at its one k-point. The others are averaged in, and the mean is unsound if they are the majority.", "By our own rule, a cell is partly crystallised if its cations' strongest Bragg peak is over half a perfect crystal's. Glassy ones have 0.15 to 0.4 of it, and some lie between.", "The hybrid's gaps of these glasses can miss those of real films by about 2 eV either way. Silica's is 9.9 eV against a measured 8.9 (Afanas'ev and Stesmans, 2000)."], "against_photoemission": "This very pair wasn't compared. In the check's AlLaO₃ on Si, the insulator's conduction edge over the channel's valence edge is within 0.1 eV of one group's measured value, and the barrier for holes is 0.36 eV above what follows from that group's gap of the insulator. In the check's LaLuO₃ on Si, the insulator's conduction edge over the channel's valence edge is 0.12 eV below one group's measured value, and the barrier for holes is 0.21 eV above what follows from that group's gap of the insulator. In the check's LaScO₃ on Si, the insulator's conduction edge over the channel's valence edge is 0.18 eV below one group's measured value, and the barrier for holes is within 0.1 eV of what follows from that group's gap of the insulator. This design may miss by another amount.", "this_stack": {"electron_barrier_ev": 1.466, "hole_barrier_ev": 2.182, "r2scan_gap_at_one_k_point_ev": 1.189}, "mean_of_all_stacks": {"electron_barrier_ev": 1.437, "hole_barrier_ev": 2.209, "percent_with_a_gap": 100.0}, "partly_crystallised": false, "strongest_bragg_peak_of_the_cations": 0.286, "mean_atom_of_the_channel_faces": {"bonds_to_insulator_anions": 2.0, "bonds_to_insulator_cations": 0.0, "bonds_along_the_face": 0.0, "share_with_under_four_bonds": 0.0}, "largest_force_left_ev_angstrom": 0.064, "quench_ps": 14.1, "structure_from_learned_potential": {"lattice_angstrom": [[10.88, 0.0, 0.0], [0.0, 10.88, 0.0], [0.0, 0.0, 31.143]], "sites_fractional": [["Si", 0.9753, 0.9761, 0.435], ["Si", 0.271, 0.268, 0.4388], ["Si", 0.0183, 0.5135, 0.4414], ["Si", 0.2216, 0.7273, 0.4372], ["Si", 0.5195, 0.0134, 0.4364], ["Si", 0.7184, 0.2341, 0.4397], ["Si", 0.4767, 0.4821, 0.4337], ["Si", 0.7627, 0.7732, 0.4332], ["Si", 0.1227, 0.3722, 0.3958], ["Si", 0.3733, 0.1225, 0.3952], ["Si", 0.1172, 0.868, 0.3926], ["Si", 0.369, 0.6269, 0.3929], ["Si", 0.6197, 0.3716, 0.3923], ["Si", 0.8709, 0.1304, 0.3961], ["Si", 0.6233, 0.8776, 0.3899], ["Si", 0.8756, 0.6212, 0.3955], ["Si", 0.9986, 0.2496, 0.351], ["Si", 0.2472, 0.9973, 0.3511], ["Si", 0.9957, 0.745, 0.3486], ["Si", 0.2465, 0.4974, 0.3498], ["Si", 0.4958, 0.246, 0.349], ["Si", 0.7519, 0.0045, 0.349], ["Si", 0.4972, 0.7487, 0.3491], ["Si", 0.7492, 0.4986, 0.3506], ["Si", 0.125, 0.125, 0.3057], ["Si", 0.375, 0.375, 0.3057], ["Si", 0.125, 0.625, 0.3057], ["Si", 0.375, 0.875, 0.3057], ["Si", 0.625, 0.125, 0.3057], ["Si", 0.875, 0.375, 0.3057], ["Si", 0.625, 0.625, 0.3057], ["Si", 0.875, 0.875, 0.3057], ["Si", 0.0, 0.0, 0.262], ["Si", 0.25, 0.25, 0.262], ["Si", 0.0, 0.5, 0.262], ["Si", 0.25, 0.75, 0.262], ["Si", 0.5, 0.0, 0.262], ["Si", 0.75, 0.25, 0.262], ["Si", 0.5, 0.5, 0.262], ["Si", 0.75, 0.75, 0.262], ["Si", 0.125, 0.375, 0.2183], ["Si", 0.375, 0.125, 0.2183], ["Si", 0.125, 0.875, 0.2183], ["Si", 0.375, 0.625, 0.2183], ["Si", 0.625, 0.375, 0.2183], ["Si", 0.875, 0.125, 0.2183], ["Si", 0.625, 0.875, 0.2183], ["Si", 0.875, 0.625, 0.2183], ["Si", 0.0, 0.25, 0.1747], ["Si", 0.25, 0.0, 0.1747], ["Si", 0.0, 0.75, 0.1747], ["Si", 0.25, 0.5, 0.1747], ["Si", 0.5, 0.25, 0.1747], ["Si", 0.75, 0.0, 0.1747], ["Si", 0.5, 0.75, 0.1747], ["Si", 0.75, 0.5, 0.1747], ["Si", 0.125, 0.125, 0.131], ["Si", 0.375, 0.375, 0.131], ["Si", 0.125, 0.625, 0.131], ["Si", 0.375, 0.875, 0.131], ["Si", 0.625, 0.125, 0.131], ["Si", 0.875, 0.375, 0.131], ["Si", 0.625, 0.625, 0.131], ["Si", 0.875, 0.875, 0.131], ["Si", 0.9997, 0.0005, 0.0873], ["Si", 0.253, 0.2479, 0.0882], ["Si", 0.002, 0.4998, 0.0867], ["Si", 0.2536, 0.7467, 0.0861], ["Si", 0.5025, 0.9994, 0.0857], ["Si", 0.7487, 0.2505, 0.0863], ["Si", 0.5002, 0.5015, 0.0878], ["Si", 0.7509, 0.7511, 0.0865], ["Si", 0.1322, 0.3747, 0.0447], ["Si", 0.3799, 0.1292, 0.0428], ["Si", 0.1296, 0.8762, 0.0443], ["Si", 0.3808, 0.6231, 0.0412], ["Si", 0.6241, 0.3789, 0.0436], ["Si", 0.8725, 0.1245, 0.0425], ["Si", 0.6295, 0.8771, 0.0405], ["Si", 0.8797, 0.6272, 0.0428], ["Si", 0.0203, 0.2339, 0.0033], ["Si", 0.2354, 0.0198, 0.0016], ["Si", 0.99, 0.7716, 0.0008], ["Si", 0.2758, 0.4743, 0.9993], ["Si", 0.4868, 0.2727, 0.9984], ["Si", 0.7755, 0.9813, 0.9958], ["Si", 0.5241, 0.7322, 0.9975], ["Si", 0.7348, 0.5196, 0.0013], ["O", 0.5916, 0.0877, 0.566], ["O", 0.3652, 0.1598, 0.8848], ["La", 0.1258, 0.6814, 0.6329], ["O", 0.1493, 0.4066, 0.6979], ["La", 0.2758, 0.3168, 0.6362], ["O", 0.9534, 0.8583, 0.8276], ["O", 0.058, 0.0403, 0.8816], ["La", 0.3035, 0.9151, 0.7069], ["O", 0.9638, 0.462, 0.4863], ["O", 0.5458, 0.2655, 0.8013], ["La", 0.1723, 0.1846, 0.9148], ["O", 0.236, 0.2281, 0.4875], ["O", 0.3186, 0.7063, 0.6615], ["O", 0.3215, 0.8979, 0.5659], ["La", 0.8022, 0.2058, 0.7112], ["O", 0.024, 0.6964, 0.5638], ["O", 0.5092, 0.9652, 0.8575], ["O", 0.7536, 0.4927, 0.5596], ["O", 0.2086, 0.5348, 0.9585], ["Ca", 0.6144, 0.0592, 0.6427], ["La", 0.3043, 0.0198, 0.8267], ["O", 0.4328, 0.5835, 0.8792], ["O", 0.6278, 0.1148, 0.4508], ["O", 0.4107, 0.0316, 0.7653], ["La", 0.9489, 0.5361, 0.7151], ["O", 0.5232, 0.5322, 0.48], ["La", 0.1277, 0.7462, 0.7982], ["O", 0.9058, 0.3905, 0.8687], ["O", 0.2917, 0.1492, 0.6866], ["La", 0.0067, 0.5098, 0.9218], ["O", 0.9849, 0.1225, 0.6833], ["La", 0.1177, 0.8706, 0.5357], ["O", 0.6116, 0.1199, 0.7173], ["O", 0.0927, 0.6992, 0.7118], ["La", 0.6324, 0.8025, 0.709], ["O", 0.0493, 0.8771, 0.6383], ["La", 0.6294, 0.0353, 0.7999], ["O", 0.5278, 0.6118, 0.7287], ["O", 0.8275, 0.7236, 0.7284], ["La", 0.9656, 0.0821, 0.8135], ["O", 0.3714, 0.3801, 0.4492], ["O", 0.6261, 0.8202, 0.7862], ["O", 0.6982, 0.2644, 0.6419], ["La", 0.6225, 0.4847, 0.6751], ["O", 0.125, 0.125, 0.9912], ["Ca", 0.0387, 0.202, 0.5112], ["O", 0.6415, 0.6788, 0.6455], ["La", 0.7087, 0.9582, 0.5206], ["O", 0.9289, 0.5774, 0.6394], ["La", 0.1253, 0.2046, 0.7316], ["La", 0.4118, 0.364, 0.8563], ["La", 0.2771, 0.7002, 0.9102], ["O", 0.4018, 0.293, 0.5731], ["O", 0.9447, 0.2802, 0.7716], ["O", 0.0401, 0.7319, 0.9534], ["La", 0.4644, 0.6833, 0.807], ["O", 0.9802, 0.5776, 0.7883], ["O", 0.4838, 0.9141, 0.6663], ["Ca", 0.4792, 0.7407, 0.5013], ["O", 0.377, 0.3694, 0.9815], ["O", 0.7758, 0.1509, 0.8475], ["La", 0.9697, 0.0714, 0.61], ["O", 0.8623, 0.8802, 0.4498], ["O", 0.485, 0.9568, 0.4833], ["O", 0.2848, 0.9857, 0.9539], ["O", 0.4791, 0.7831, 0.9511], ["O", 0.7845, 0.4678, 0.9553], ["La", 0.7423, 0.3678, 0.8124], ["La", 0.4592, 0.7683, 0.6075], ["O", 0.9834, 0.2841, 0.9556], ["La", 0.3115, 0.565, 0.72], ["O", 0.4259, 0.396, 0.6807], ["O", 0.6959, 0.7304, 0.477], ["O", 0.7795, 0.9264, 0.6558], ["O", 0.0367, 0.018, 0.4797], ["O", 0.9074, 0.2539, 0.5673], ["La", 0.8053, 0.7087, 0.8067], ["O", 0.8268, 0.0245, 0.759], ["Ca", 0.7375, 0.5187, 0.4894], ["O", 0.4008, 0.6238, 0.5565], ["La", 0.6896, 0.289, 0.5684], ["O", 0.7443, 0.2976, 0.4854], ["O", 0.1912, 0.3731, 0.8843], ["La", 0.9641, 0.4778, 0.5698], ["O", 0.308, 0.4938, 0.7955], ["La", 0.8108, 0.7587, 0.6046], ["O", 0.2706, 0.7852, 0.4813], ["O", 0.8083, 0.7061, 0.8878], ["La", 0.497, 0.0137, 0.9258], ["La", 0.932, 0.8659, 0.9028], ["O", 0.1214, 0.9689, 0.7578], ["O", 0.5581, 0.211, 0.9584], ["La", 0.3284, 0.4546, 0.532], ["La", 0.0959, 0.4143, 0.8207], ["O", 0.8826, 0.9337, 0.5607], ["O", 0.2854, 0.8082, 0.8462], ["O", 0.6545, 0.5667, 0.8254], ["O", 0.6297, 0.6241, 0.9854], ["La", 0.4508, 0.229, 0.7356], ["O", 0.8842, 0.8762, 0.9865], ["O", 0.7508, 0.4141, 0.7287], ["O", 0.7404, 0.0227, 0.9469], ["O", 0.3194, 0.7605, 0.7577], ["La", 0.6406, 0.5814, 0.9027], ["La", 0.7684, 0.2515, 0.9171], ["O", 0.1264, 0.6155, 0.4524], ["O", 0.1055, 0.6277, 0.8705], ["O", 0.1774, 0.4498, 0.5871], ["O", 0.627, 0.3725, 0.8831], ["La", 0.9543, 0.8946, 0.7089], ["La", 0.3695, 0.0863, 0.5421], ["O", 0.1403, 0.0881, 0.5631], ["O", 0.185, 0.2041, 0.8056], ["O", 0.6325, 0.8096, 0.5606]]}, "structure_after_r2scan": {"lattice_angstrom": [[10.88, 0.0, 0.0], [0.0, 10.88, 0.0], [0.0, 0.0, 31.143]], "sites_fractional": [["Si", 0.976, 0.9781, 0.4346], ["Si", 0.2713, 0.2707, 0.4382], ["Si", 0.0196, 0.5153, 0.4405], ["Si", 0.2235, 0.7278, 0.4365], ["Si", 0.5215, 0.016, 0.4358], ["Si", 0.7209, 0.236, 0.4391], ["Si", 0.4771, 0.484, 0.4332], ["Si", 0.7637, 0.7749, 0.4328], ["Si", 0.123, 0.3734, 0.3953], ["Si", 0.3734, 0.1238, 0.3953], ["Si", 0.1185, 0.8699, 0.3927], ["Si", 0.3701, 0.628, 0.3922], ["Si", 0.6205, 0.3731, 0.3922], ["Si", 0.872, 0.1317, 0.3957], ["Si", 0.6239, 0.8787, 0.3896], ["Si", 0.8763, 0.6228, 0.3952], ["Si", 0.9994, 0.2502, 0.3504], ["Si", 0.2481, 0.998, 0.3508], ["Si", 0.9971, 0.7464, 0.3486], ["Si", 0.2472, 0.498, 0.3494], ["Si", 0.4964, 0.2467, 0.349], ["Si", 0.7526, 0.0053, 0.3488], ["Si", 0.4982, 0.7496, 0.3487], ["Si", 0.75, 0.4994, 0.3503], ["Si", 0.125, 0.125, 0.3057], ["Si", 0.375, 0.375, 0.3057], ["Si", 0.125, 0.625, 0.3057], ["Si", 0.375, 0.875, 0.3057], ["Si", 0.625, 0.125, 0.3057], ["Si", 0.875, 0.375, 0.3057], ["Si", 0.625, 0.625, 0.3057], ["Si", 0.875, 0.875, 0.3057], ["Si", 0.0, 0.0, 0.262], ["Si", 0.25, 0.25, 0.262], ["Si", 0.0, 0.5, 0.262], ["Si", 0.25, 0.75, 0.262], ["Si", 0.5, 0.0, 0.262], ["Si", 0.75, 0.25, 0.262], ["Si", 0.5, 0.5, 0.262], ["Si", 0.75, 0.75, 0.262], ["Si", 0.125, 0.375, 0.2183], ["Si", 0.375, 0.125, 0.2183], ["Si", 0.125, 0.875, 0.2183], ["Si", 0.375, 0.625, 0.2183], ["Si", 0.625, 0.375, 0.2183], ["Si", 0.875, 0.125, 0.2183], ["Si", 0.625, 0.875, 0.2183], ["Si", 0.875, 0.625, 0.2183], ["Si", 0.0, 0.25, 0.1747], ["Si", 0.25, 0.0, 0.1747], ["Si", 0.0, 0.75, 0.1747], ["Si", 0.25, 0.5, 0.1747], ["Si", 0.5, 0.25, 0.1747], ["Si", 0.75, 0.0, 0.1747], ["Si", 0.5, 0.75, 0.1747], ["Si", 0.75, 0.5, 0.1747], ["Si", 0.125, 0.125, 0.131], ["Si", 0.375, 0.375, 0.131], ["Si", 0.125, 0.625, 0.131], ["Si", 0.375, 0.875, 0.131], ["Si", 0.625, 0.125, 0.131], ["Si", 0.875, 0.375, 0.131], ["Si", 0.625, 0.625, 0.131], ["Si", 0.875, 0.875, 0.131], ["Si", 0.0001, 0.0003, 0.0877], ["Si", 0.2533, 0.2467, 0.0879], ["Si", 0.0022, 0.4992, 0.0871], ["Si", 0.2529, 0.7473, 0.0865], ["Si", 0.5027, 0.9986, 0.0859], ["Si", 0.7505, 0.2486, 0.0864], ["Si", 0.502, 0.4998, 0.0878], ["Si", 0.7494, 0.751, 0.0876], ["Si", 0.1309, 0.3741, 0.0447], ["Si", 0.3797, 0.1254, 0.0424], ["Si", 0.1275, 0.8757, 0.0446], ["Si", 0.3809, 0.6234, 0.0425], ["Si", 0.6256, 0.3751, 0.0436], ["Si", 0.8733, 0.1213, 0.0424], ["Si", 0.6303, 0.876, 0.0412], ["Si", 0.876, 0.6262, 0.0448], ["Si", 0.0218, 0.2301, 0.0036], ["Si", 0.2338, 0.0165, 0.0008], ["Si", 0.9831, 0.7706, 0.0032], ["Si", 0.2784, 0.4738, 0.0009], ["Si", 0.4869, 0.2699, 0.9984], ["Si", 0.7741, 0.979, 0.9954], ["Si", 0.5252, 0.7304, 0.9987], ["Si", 0.7352, 0.5183, 0.0019], ["O", 0.5968, 0.0944, 0.5649], ["O", 0.3592, 0.1581, 0.8855], ["La", 0.1267, 0.6814, 0.6324], ["O", 0.1511, 0.4094, 0.6979], ["La", 0.2711, 0.3211, 0.636], ["O", 0.9702, 0.854, 0.8233], ["O", 0.0124, 0.0463, 0.8875], ["La", 0.3016, 0.9208, 0.7044], ["O", 0.9656, 0.4644, 0.4856], ["O", 0.5296, 0.2855, 0.8009], ["La", 0.159, 0.1781, 0.9107], ["O", 0.2355, 0.2311, 0.4869], ["O", 0.3177, 0.7179, 0.6616], ["O", 0.3248, 0.9022, 0.5645], ["La", 0.8053, 0.2065, 0.7103], ["O", 0.0266, 0.7021, 0.5638], ["O", 0.5056, 0.9678, 0.8557], ["O", 0.755, 0.4981, 0.5582], ["O", 0.2172, 0.5345, 0.9592], ["Ca", 0.6168, 0.0646, 0.6412], ["La", 0.3026, 0.0148, 0.8243], ["O", 0.4346, 0.5841, 0.8801], ["O", 0.63, 0.117, 0.4499], ["O", 0.4052, 0.0486, 0.7646], ["La", 0.9502, 0.534, 0.7153], ["O", 0.5233, 0.5356, 0.4793], ["La", 0.1361, 0.7255, 0.7996], ["O", 0.9027, 0.3869, 0.87], ["O", 0.2936, 0.1563, 0.6859], ["La", 0.0148, 0.4996, 0.9257], ["O", 0.9908, 0.1303, 0.6835], ["La", 0.1208, 0.8735, 0.5352], ["O", 0.6151, 0.1186, 0.7185], ["O", 0.0964, 0.6943, 0.7143], ["La", 0.6326, 0.8123, 0.7082], ["O", 0.056, 0.8796, 0.6401], ["La", 0.6245, 0.042, 0.7982], ["O", 0.5249, 0.6156, 0.7302], ["O", 0.8261, 0.7236, 0.7258], ["La", 0.9572, 0.0803, 0.8149], ["O", 0.3711, 0.3829, 0.4485], ["O", 0.6218, 0.8273, 0.7848], ["O", 0.6955, 0.27, 0.6427], ["La", 0.6223, 0.4926, 0.6763], ["O", 0.1295, 0.1263, 0.9902], ["Ca", 0.0394, 0.2037, 0.5123], ["O", 0.6404, 0.6859, 0.6454], ["La", 0.7121, 0.9615, 0.5201], ["O", 0.93, 0.5792, 0.6392], ["La", 0.1295, 0.2025, 0.7336], ["La", 0.4182, 0.3587, 0.862], ["La", 0.2834, 0.7016, 0.9131], ["O", 0.3999, 0.2968, 0.5721], ["O", 0.9448, 0.281, 0.7697], ["O", 0.0394, 0.7151, 0.9593], ["La", 0.4663, 0.6909, 0.8071], ["O", 0.964, 0.5701, 0.7897], ["O", 0.4858, 0.9229, 0.6645], ["Ca", 0.4804, 0.7446, 0.5015], ["O", 0.379, 0.3697, 0.9836], ["O", 0.7628, 0.1605, 0.8436], ["La", 0.9739, 0.0735, 0.6105], ["O", 0.8633, 0.882, 0.4493], ["O", 0.4866, 0.9602, 0.4827], ["O", 0.2797, 0.9749, 0.9533], ["O", 0.4805, 0.7808, 0.9521], ["O", 0.7883, 0.4703, 0.956], ["La", 0.7374, 0.3769, 0.811], ["La", 0.4612, 0.7737, 0.607], ["O", 0.9805, 0.28, 0.9564], ["La", 0.3092, 0.5725, 0.7191], ["O", 0.4239, 0.4063, 0.6785], ["O", 0.6968, 0.7325, 0.4766], ["O", 0.7836, 0.9359, 0.6556], ["O", 0.0356, 0.0205, 0.4796], ["O", 0.9087, 0.2583, 0.5686], ["La", 0.8044, 0.719, 0.8047], ["O", 0.8255, 0.0187, 0.7589], ["Ca", 0.7374, 0.5209, 0.4885], ["O", 0.402, 0.6278, 0.5562], ["La", 0.6902, 0.2952, 0.569], ["O", 0.7466, 0.2989, 0.485], ["O", 0.1775, 0.3762, 0.8882], ["La", 0.9639, 0.4824, 0.5686], ["O", 0.2665, 0.5267, 0.7945], ["La", 0.8129, 0.7634, 0.6051], ["O", 0.273, 0.7851, 0.4807], ["O", 0.7915, 0.7292, 0.884], ["La", 0.494, 0.0127, 0.9248], ["La", 0.959, 0.8381, 0.8995], ["O", 0.1253, 0.9845, 0.753], ["O", 0.5509, 0.2126, 0.9564], ["La", 0.329, 0.4592, 0.5317], ["La", 0.0844, 0.4085, 0.822], ["O", 0.8854, 0.9381, 0.5608], ["O", 0.2812, 0.81, 0.8498], ["O", 0.6562, 0.5738, 0.8252], ["O", 0.6291, 0.6218, 0.9865], ["La", 0.4572, 0.2374, 0.7317], ["O", 0.8825, 0.8745, 0.9844], ["O", 0.7447, 0.4113, 0.7294], ["O", 0.7256, 0.0278, 0.9494], ["O", 0.3248, 0.7772, 0.7588], ["La", 0.6448, 0.5875, 0.9025], ["La", 0.7721, 0.2468, 0.9147], ["O", 0.1278, 0.6169, 0.4517], ["O", 0.0902, 0.6457, 0.8764], ["O", 0.1766, 0.4568, 0.5867], ["O", 0.6249, 0.3759, 0.8837], ["La", 0.9587, 0.8956, 0.71], ["La", 0.3714, 0.0918, 0.5413], ["O", 0.1427, 0.0914, 0.5629], ["O", 0.1609, 0.1931, 0.8159], ["O", 0.636, 0.8147, 0.5607]]}, "definitions": "The barrier for holes is the channel's valence edge less the insulator's, and that for electrons is the insulator's conduction edge less the channel's. By our own rule, the glass's valence edge passes over one filled level for every 20 anions, which in oxides usually puts it 0.2 to 0.7 eV under the highest, and with nitrogen can put it further. Its conduction edge passes over up to as many empty levels that are spread over fewer than ten atoms.", "run_times": ["r²SCAN and HSE06 on the channel's crystal in our DFT code (8 atoms): 26 s on 16 vCPUs (Intel Xeon).", "melt, quench and vibrations of the glass with PET-MAD, 6 runs (93 atoms): 1,670 to 1,795 s each on 4 vCPUs (AMD EPYC).", "r²SCAN relaxation of the glass in our DFT code, 6 runs (93 atoms): 299 to 1,258 s each on 16 vCPUs (AMD EPYC, Intel Xeon).", "levels of the glass in our DFT code, once with HSE06 and twice with dielectric-dependent PBE0, 6 runs (93 atoms): 325 to 815 s each on 16 vCPUs (AMD EPYC, Intel Xeon).", "melt and quench of the insulator on the channel with PET-MAD, 10 runs (202 atoms): 505 to 1,480 s each on 16 vCPUs (AMD EPYC, Intel Xeon).", "r²SCAN relaxation of the stack in our DFT code, 10 runs (202 atoms): 169 to 538 s each on 16 vCPUs (AMD EPYC, Intel Xeon)."]}